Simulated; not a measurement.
{"formula": "Sr8Rh3RuO16", "space_group": "I-4", "property": "relaxed structure and formation energy", "method": {"name": "r²SCAN", "program": "dft", "known_error": "On oxides and halides in our tests, it missed measured formation enthalpies by 0.07 eV per atom and volumes by 1% on average. Its competing phases and elements may have used any of our builds. Put on one zero, their energies agreed within 0.13 meV per atom in nine of ten, but about one magnetic run in fifty ended in another state."}, "notes": ["A learned potential took the relaxation's first steps, and DFT finished it. No distortion of lower symmetry was looked for, except any that an order of spins or orbitals brings, so the crystal may be unstable against one.", "The hull is built from a list of measured and predicted phases of these elements, in the same method. Most of those were relaxed by a learned potential and then loosely by DFT, which in a few left the potential's cell as it was.", "In our tests the cohesive energies of 22 transition metals missed by 0.4 eV per atom on average, and a compound carries its elements' errors in proportion.", "The states at the Fermi level are averaged over about 0.1 eV.", "A label such as Sr1 counts that element's sites, in the structure's order.", "The formation energy is relative to fcc Sr (ferromagnetic in r²SCAN, unlike the real metal; the moments lower that metal by about 8 meV per Sr atom), fcc Rh, hcp Ru and O₂ molecules.", "Our list of phases has no other structure of this formula, so none was compared.", "The relaxed crystal is itself among the listed phases, one from the Materials Project.", "Without a U, r²SCAN can turn an insulating oxide or halide with moments into a metal.", "r²SCAN can give a metal moments that are too large, or that the real one lacks, and can choose the wrong order."], "caution": "Some of these results are doubtful; see the notes after them.", "values": {"formation_energy_eV_per_atom": -2.268, "energy_above_hull_meV_per_atom": 0, "cohesive_energy_eV_per_atom": 5.21, "band_gap_eV": 0.0, "states_at_fermi_level_per_eV_per_atom": 0.25, "unenhanced_sommerfeld_coefficient_mJ_per_K2_per_mol_of_atoms": 0.6, "density_g_per_cm3": 5.91, "volume_Å3_per_atom": 13.71, "magnetic_order": "ferromagnetic", "kind_of_order_is_decided_in_this_method": false, "net_moment_μB_per_formula_unit": 4.84, "dimensions_of_bonding": 3, "is_polar": false, "nearest_neighbours_Å": {"Ru–O": 1.92, "Rh–O": 1.96, "Sr–O": 2.45}, "neighbours": {"Sr1 and Sr2": "9 O at 2.46 to 2.96 Å", "Sr3 and Sr4": "7 O at 2.45 to 2.73 Å [2 more O at 2.98 to 2.99 Å]", "Rh1, Rh2 and Rh3": "6 O at 1.96 to 2.08 Å [RhO₆ octahedron]", "Ru": "6 O (4 at 1.92 and 2 at 2.03 Å) [RuO₆ octahedron]", "O1, O2 and O3": "1 Rh at 2.06 to 2.08 Å and 5 Sr at 2.46 to 2.73 Å", "O4": "1 Ru at 2.03 Å and 5 Sr (1 at 2.52 and 4 at 2.73 Å)", "O5": "1 Ru at 1.92 Å, 1 Rh at 1.99 Å (Ru–O–Rh 161°) and 4 Sr (2 at 2.50 and 2 at 2.96 Å)", "O6": "2 Rh at 1.96 Å (158° apart) and 2 Sr at 2.45 and 2.46 Å"}, "shortest_distances_of_other_pairs_Å": {"Sr–Rh": 3.32, "Sr–Ru": 3.34, "Sr–Sr": 3.78, "Rh–Rh": 3.86, "Rh–Ru": 3.86}, "lowest_mixture_of_other_formulas": [{"formula": "Sr2RhO4", "space_group": "I4_1/acd", "share_of_atoms": 0.625, "formation_energy_eV_per_atom": -2.217, "structure_is_from": "the Materials Project"}, {"formula": "Sr6RhRu2O12", "space_group": "C2/m", "share_of_atoms": 0.375, "formation_energy_eV_per_atom": -2.325, "structure_is_by_analogy": true}], "energy_above_that_mixture_meV_per_atom": -11}, "structure": {"cell": {"a": 5.458, "c": 25.783}, "sites": [["Sr", "4e", 0, 0, 0.1755], ["Sr", "4e", 0, 0, 0.3245], ["Sr", "4f", 0, 0.5, 0.074], ["Sr", "4f", 0, 0.5, 0.5734], ["Rh", "2a", 0, 0, 0], ["Rh", "2b", 0, 0, 0.5], ["Rh", "2c", 0, 0.5, 0.25], ["Ru", "2d", 0, 0.5, 0.75], ["O", "4e", 0, 0, 0.08], ["O", "4e", 0, 0, 0.42], ["O", "4f", 0, 0.5, 0.1693], ["O", "4f", 0, 0.5, 0.6714], ["O", "8g", 0.2037, 0.2124, 0.75], ["O", "8g", 0.2019, 0.2981, 0]], "relaxed_in": "r²SCAN", "before_relaxation": {"source": "a calculated one from the Materials Project", "space_group": "I-4", "cell": {"a": 5.527, "c": 26.052}, "sites": [["Sr", "4e", 0, 0, 0.175], ["Sr", "4e", 0, 0, 0.325], ["Sr", "4f", 0, 0.5, 0.074], ["Sr", "4f", 0, 0.5, 0.5736], ["Rh", "2a", 0, 0, 0], ["Rh", "2b", 0, 0, 0.5], ["Rh", "2c", 0, 0.5, 0.25], ["Ru", "2d", 0, 0.5, 0.75], ["O", "4e", 0, 0, 0.0806], ["O", "4e", 0, 0, 0.4194], ["O", "4f", 0, 0.5, 0.1691], ["O", "4f", 0, 0.5, 0.6708], ["O", "8g", 0.1981, 0.2058, 0.75], ["O", "8g", 0.1986, 0.3014, 0]]}}, "notes_on_the_results": {"notes": ["Through their 9 O, Sr1 and Sr2 each share faces with 5 Sr, 2 Rh and 2 Ru, edges with 4 Sr, and corners with 8 Sr and 1 Rh. Through its 7 O, Sr3 shares edges with 9 Sr and 4 Rh, and corners with 4 Sr and 1 Rh. Through its 7 O, Sr4 shares edges with 9 Sr and 4 Rh, and corners with 4 Sr and 1 Ru. Through their 6 O, Rh1 and Rh2 each share edges with 8 Sr, and corners with 2 Sr and 4 Rh (Rh–O–Rh 158°). Through its 6 O, Rh3 shares faces with 8 Sr, and corners with 2 Sr and 4 Ru. Through its 6 O, Ru shares faces with 8 Sr, and corners with 2 Sr and 4 Rh.", "The magnetic order is undecided, since the lowest states are too close to rank with confidence.", "The calculation leaves out spin–orbit coupling, which is strong on Rh and Ru, and can change or remove the moments, and with them the order and any gap."]}, "run_times": {"relaxation_and_ground_state": ["The learned potential PET-MAD, first guess at the structure, which DFT may not use (28 atoms): 15 s on 4 vCPUs (Intel Xeon).", "r²SCAN single point, 2 runs (28 atoms): 26 s (72 k-points, light settings) and 33 s (25 k-points, spin-polarised) on 4 vCPUs (AMD EPYC).", "r²SCAN single point, 30 runs (spin-polarised): from 17 s (28 atoms, 64 k-points, light settings) to 5.2 min (56 atoms, 196 k-points) on 16 vCPUs (AMD EPYC), summing to 28 min.", "r²SCAN relaxation, 2 runs (spin-polarised): 44 s (28 atoms, 100 k-points, 5 steps) and 8.4 min (56 atoms, 63 k-points, 11 steps) on 16 vCPUs (AMD EPYC).", "r²SCAN single point with band energies, 2 runs (28 atoms, 392 k-points, spin-polarised): 96 s (bands at 3 k-points) and 2.2 min (bands at 94 k-points) on 16 vCPUs (AMD EPYC).", "Together these used 11 vCPU-hours."]}}